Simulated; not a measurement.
{"material": "amorphous Hf₀.₇B₀.₃O₁.₈₅ on monolayer WSe₂", "family": "amorphous insulators on monolayer channels", "design": {"channel": "WSe2", "host": "Hf", "guest": "B", "share": 0.3, "nitrogen": 0}, "what": "one periodic stack of amorphous Hf₀.₇B₀.₃O₁.₈₅ and monolayer WSe₂, with two interfaces", "formula": "Hf32W12B14H8O89Se24", "method": "A stack is periodic, with one perfect trigonal prismatic sheet of 12 formula units between the two faces of a film of the insulator. The film was melted and quenched alone by the learned potential PET-MAD, with every mass set to 25 u, and four hydrogens on each face, which extra anions balance (two H₂O in an oxide). Restraints kept it within 21 Å, the anions apart, and each hydrogen on an anion near its face. That potential, with D3's dispersion, laid the sheet on the film and set the stack's height. Then r²SCAN+rVV10 relaxed its atoms for up to about eight steps at Γ, and r²SCAN at one other k-point lined up the sheet and the film's middle by the potentials at their atoms. The insulator's edges are medians over 6 cells of the glass alone, which PET-MAD quenched and r²SCAN relaxed. They are from PBE0 with 1/ε∞ of exact exchange, in one snapshot of PET-MAD's zero-point and 300 K vibrations. The sheet is cut from the 2H crystal, as r²SCAN+rVV10 relaxes that. Its edges are the free sheet's in HSE06, each moved as spin–orbit coupling moves r²SCAN's. The code is our DFT code, but for the crystal, the spin–orbit shifts and the glass's ε∞, which are VASP's.", "check_against_measurements": {"summary": "This method failed its check, against 20 barriers for holes by photoemission on MoS₂ and WS₂ of one or more layers. A change of insulator was 1.31 eV off (root mean square), where 0.5 was allowed and predicting no change gives 1.28. The values were 1.0 eV off, and the worst, one each of TiO₂ and ZnO, 2.5 eV. Three changes of channel on silica were 0.95 eV off, against 0.57. Six conduction edges by internal photoemission were from 0.4 eV too low to 1.4 eV too high. These figures are from before hydrogen was tethered to the anions in the melt. The channel's gap, which the barrier for electrons subtracts, is unchecked, as are the density, the permittivity and the bonds.", "properties": {}}, "caveats": ["The barriers rest on the dipoles of the film's faces, which the potential and the assumed amount of hydrogen set, and the standard errors leave that out. The potential feels no long-range field, and nothing keeps a film unpolarised. So a stack's barriers are for the film's middle, between faces whose own can differ by 2 eV. An insulator that is grown on a sheet may meet it quite differently, and its screening of the sheet's gap isn't included.", "A stack has a gap if r²SCAN gives it over 0.3 eV at its one k-point. The others are averaged in, and the mean is unsound if they are the majority.", "By our own rule, a cell is partly crystallised if its cations' strongest Bragg peak is over half a perfect crystal's. Glassy ones have 0.15 to 0.4 of it, and some lie between.", "The hybrid's gaps of these glasses can miss those of real films by about 2 eV either way. Silica's is 9.9 eV against a measured 8.9 (Afanas'ev and Stesmans, 2000).", "The quick quench leaves defects in some films, such as molecules of water, or silicon with under four anions."], "this_stack": {"electron_barrier_ev": 1.904, "hole_barrier_ev": 3.146, "r2scan_gap_at_one_k_point_ev": 2.244}, "mean_of_all_stacks": {"electron_barrier_ev": 1.556, "hole_barrier_ev": 3.497, "percent_with_a_gap": 100.0}, "partly_crystallised": false, "strongest_bragg_peak_of_the_cations": 0.175, "closest_pair_across_without_hydrogen": {"atoms": "Se–O", "angstrom": 2.88}, "hydrogens_on_no_anion": 0, "quench_ps": 14.7, "structure_from_learned_potential": {"lattice_angstrom": [[11.424, 0.0, 0.0], [-5.712, 9.894, 0.0], [0.0, 0.0, 23.987]], "sites_fractional": [["W", 0.1807, 0.6836, 0.0698], ["Se", 0.848, 0.3504, 0.9995], ["Se", 0.8479, 0.3493, 0.1386], ["W", 0.3477, 0.017, 0.07], ["Se", 0.014, 0.6828, 0.0007], ["Se", 0.0139, 0.6832, 0.1392], ["W", 0.1812, 0.1828, 0.0687], ["Se", 0.8486, 0.8486, 0.999], ["Se", 0.8478, 0.8508, 0.1378], ["W", 0.3481, 0.5161, 0.0692], ["Se", 0.0165, 0.1848, 0.9985], ["Se", 0.0145, 0.1827, 0.1378], ["W", 0.5163, 0.8507, 0.069], ["Se", 0.1813, 0.5179, 0.0006], ["Se", 0.1808, 0.5161, 0.1386], ["W", 0.5142, 0.3499, 0.0693], ["Se", 0.1818, 0.0157, 0.9998], ["Se", 0.181, 0.0171, 0.139], ["W", 0.6815, 0.683, 0.0688], ["Se", 0.348, 0.3498, 0.9996], ["Se", 0.3473, 0.3494, 0.1384], ["W", 0.8501, 0.0173, 0.0674], ["Se", 0.5144, 0.683, 0.9996], ["Se", 0.5152, 0.6839, 0.1382], ["W", 0.6822, 0.1839, 0.0685], ["Se", 0.3489, 0.851, 0.0013], ["Se", 0.349, 0.85, 0.1384], ["W", 0.8474, 0.5162, 0.0695], ["Se", 0.5134, 0.1827, 0.0004], ["Se", 0.516, 0.1835, 0.1385], ["W", 0.0146, 0.85, 0.0693], ["Se", 0.6813, 0.5158, 0.9998], ["Se", 0.6808, 0.5167, 0.1385], ["W", 0.0143, 0.3494, 0.0689], ["Se", 0.6813, 0.0167, 0.9988], ["Se", 0.6857, 0.0185, 0.1362], ["Hf", 0.028, 0.8222, 0.411], ["O", 0.2116, 0.4407, 0.6646], ["Hf", 0.9027, 0.2676, 0.4353], ["O", 0.6099, 0.5418, 0.6717], ["O", 0.4532, 0.4344, 0.5911], ["B", 0.4364, 0.8431, 0.7996], ["B", 0.3681, 0.215, 0.7287], ["Hf", 0.1176, 0.5615, 0.8511], ["O", 0.8989, 0.0829, 0.4724], ["O", 0.7955, 0.3214, 0.3815], ["O", 0.8413, 0.6937, 0.674], ["Hf", 0.2944, 0.8678, 0.3314], ["O", 0.4671, 0.8603, 0.4977], ["O", 0.4789, 0.9959, 0.6774], ["O", 0.9446, 0.5216, 0.7264], ["O", 0.5599, 0.1937, 0.2944], ["O", 0.3281, 0.0181, 0.6145], ["O", 0.6028, 0.1738, 0.8719], ["O", 0.6915, 0.6161, 0.427], ["O", 0.4721, 0.4741, 0.8665], ["Hf", 0.1672, 0.89, 0.7637], ["O", 0.8889, 0.1515, 0.858], ["Hf", 0.5061, 0.8331, 0.6524], ["Hf", 0.6885, 0.1718, 0.6936], ["O", 0.127, 0.017, 0.4544], ["Hf", 0.7851, 0.2475, 0.8326], ["O", 0.692, 0.7777, 0.657], ["O", 0.0623, 0.5217, 0.6365], ["O", 0.1889, 0.9591, 0.3627], ["O", 0.6202, 0.273, 0.6506], ["O", 0.3864, 0.2301, 0.2715], ["O", 0.6359, 0.2112, 0.7685], ["O", 0.58, 0.7086, 0.7949], ["B", 0.4448, 0.6512, 0.7702], ["Hf", 0.6187, 0.1508, 0.3691], ["B", 0.0684, 0.6245, 0.7518], ["O", 0.2947, 0.6316, 0.5075], ["O", 0.3277, 0.778, 0.6055], ["O", 0.0889, 0.9254, 0.6941], ["B", 0.467, 0.5503, 0.5689], ["O", 0.3723, 0.7544, 0.3016], ["O", 0.4494, 0.6855, 0.7109], ["O", 0.1324, 0.3376, 0.4643], ["O", 0.2014, 0.4513, 0.8689], ["O", 0.5764, 0.9161, 0.8015], ["O", 0.5619, 0.9369, 0.2399], ["Hf", 0.4318, 0.6524, 0.3472], ["Hf", 0.0034, 0.0093, 0.5175], ["O", 0.2009, 0.8153, 0.4829], ["Hf", 0.7047, 0.7171, 0.4957], ["O", 0.1878, 0.1794, 0.8644], ["O", 0.3867, 0.0982, 0.4987], ["O", 0.3957, 0.2478, 0.7848], ["B", 0.6496, 0.8465, 0.798], ["O", 0.8859, 0.8738, 0.3847], ["O", 0.3795, 0.6997, 0.4209], ["B", 0.5161, 0.1708, 0.5241], ["O", 0.0702, 0.002, 0.7983], ["O", 0.1101, 0.3693, 0.5606], ["B", 0.7149, 0.6744, 0.6689], ["O", 0.9549, 0.6146, 0.4429], ["B", 0.1356, 0.2992, 0.5194], ["O", 0.3515, 0.9998, 0.2658], ["O", 0.2604, 0.474, 0.3409], ["O", 0.5773, 0.3029, 0.534], ["O", 0.8628, 0.2168, 0.7586], ["O", 0.7357, 0.5952, 0.55], ["O", 0.8757, 0.285, 0.6597], ["Hf", 0.3415, 0.9148, 0.5436], ["O", 0.1458, 0.7358, 0.7107], ["Hf", 0.041, 0.3936, 0.7097], ["O", 0.9937, 0.5014, 0.2849], ["O", 0.0522, 0.7539, 0.5855], ["Hf", 0.403, 0.4851, 0.6789], ["Hf", 0.146, 0.6223, 0.451], ["Hf", 0.2661, 0.3581, 0.8228], ["O", 0.8311, 0.296, 0.5046], ["O", 0.9678, 0.1767, 0.372], ["O", 0.7033, 0.0909, 0.4313], ["Hf", 0.694, 0.0076, 0.5136], ["B", 0.3997, 0.7338, 0.4769], ["Hf", 0.9268, 0.6339, 0.5288], ["O", 0.5172, 0.249, 0.3989], ["O", 0.0689, 0.7029, 0.8012], ["O", 0.3701, 0.7064, 0.8018], ["B", 0.1704, 0.068, 0.8384], ["O", 0.1431, 0.7122, 0.3743], ["Hf", 0.4659, 0.1215, 0.8146], ["O", 0.8431, 0.4841, 0.5972], ["Hf", 0.9461, 0.0905, 0.777], ["O", 0.6429, 0.7907, 0.3441], ["O", 0.5575, 0.0826, 0.5416], ["Hf", 0.3157, 0.0993, 0.4191], ["O", 0.512, 0.6055, 0.519], ["O", 0.8019, 0.8951, 0.5454], ["Hf", 0.9826, 0.6519, 0.6554], ["O", 0.0501, 0.5435, 0.5282], ["O", 0.8381, 0.1316, 0.5771], ["O", 0.3041, 0.2564, 0.3823], ["O", 0.924, 0.7021, 0.342], ["O", 0.0036, 0.9833, 0.6103], ["O", 0.1151, 0.2846, 0.766], ["O", 0.0417, 0.4537, 0.4027], ["O", 0.2542, 0.0133, 0.8411], ["Hf", 0.1644, 0.3101, 0.3833], ["Hf", 0.5096, 0.3532, 0.3324], ["Hf", 0.9181, 0.5207, 0.3544], ["O", 0.3543, 0.2911, 0.6913], ["O", 0.6979, 0.0454, 0.328], ["Hf", 0.8104, 0.9721, 0.6255], ["Hf", 0.7311, 0.6689, 0.3516], ["B", 0.4271, 0.1363, 0.2733], ["O", 0.5208, 0.5355, 0.3278], ["O", 0.4224, 0.6142, 0.6076], ["O", 0.6712, 0.8566, 0.4545], ["O", 0.3518, 0.0838, 0.7164], ["Hf", 0.9186, 0.3487, 0.5777], ["O", 0.373, 0.9179, 0.7924], ["O", 0.9197, 0.4261, 0.857], ["B", 0.3847, 0.0337, 0.6638], ["Hf", 0.7805, 0.9702, 0.3883], ["O", 0.6916, 0.9967, 0.6844], ["B", 0.0288, 0.9838, 0.6666], ["O", 0.7139, 0.4781, 0.3297], ["O", 0.134, 0.5453, 0.7674], ["O", 0.958, 0.0387, 0.6959], ["O", 0.784, 0.9192, 0.7956], ["O", 0.4225, 0.9933, 0.3868], ["O", 0.9273, 0.8014, 0.4904], ["O", 0.3854, 0.5039, 0.767], ["O", 0.2003, 0.7189, 0.9005], ["Hf", 0.6312, 0.4178, 0.6011], ["Hf", 0.2233, 0.5722, 0.5898], ["O", 0.1532, 0.1969, 0.5332], ["O", 0.6129, 0.8992, 0.5856], ["H", 0.0752, 0.4962, 0.2835], ["H", 0.6593, 0.0041, 0.291], ["H", 0.5196, 0.9917, 0.2357], ["H", 0.4895, 0.8554, 0.2585], ["H", 0.9271, 0.1571, 0.8944], ["H", 0.1998, 0.8008, 0.8921], ["H", 0.5298, 0.5578, 0.8458], ["H", 0.4781, 0.4973, 0.9056]]}, "structure_after_r2scan": {"lattice_angstrom": [[11.424, 0.0, 0.0], [-5.712, 9.894, 0.0], [0.0, 0.0, 23.987]], "sites_fractional": [["W", 0.1773, 0.7196, 0.0693], ["Se", 0.8452, 0.3877, 0.9989], ["Se", 0.8429, 0.3852, 0.1388], ["W", 0.3443, 0.0532, 0.0695], ["Se", 0.0108, 0.7199, 0.9999], ["Se", 0.0109, 0.7194, 0.1394], ["W", 0.1776, 0.2189, 0.0694], ["Se", 0.8447, 0.8854, 0.9992], ["Se", 0.8433, 0.8866, 0.1387], ["W", 0.344, 0.5525, 0.0692], ["Se", 0.012, 0.2201, 0.9993], ["Se", 0.0102, 0.2185, 0.1387], ["W", 0.5116, 0.8865, 0.0681], ["Se", 0.1762, 0.5521, 0.0006], ["Se", 0.1771, 0.5523, 0.1391], ["W", 0.5106, 0.3861, 0.0695], ["Se", 0.1772, 0.0519, 0.9999], ["Se", 0.1779, 0.0528, 0.1395], ["W", 0.6772, 0.7195, 0.0689], ["Se", 0.3442, 0.3859, 0.9999], ["Se", 0.3439, 0.386, 0.1392], ["W", 0.8447, 0.0529, 0.0682], ["Se", 0.5102, 0.7184, 0.9988], ["Se", 0.5108, 0.7199, 0.1382], ["W", 0.6777, 0.221, 0.0676], ["Se", 0.344, 0.8873, 0.9998], ["Se", 0.3454, 0.8858, 0.1383], ["W", 0.8444, 0.553, 0.0694], ["Se", 0.5089, 0.22, 0.9991], ["Se", 0.5121, 0.2196, 0.1387], ["W", 0.0107, 0.886, 0.0697], ["Se", 0.6774, 0.5524, 0.9997], ["Se", 0.6776, 0.5535, 0.139], ["W", 0.0098, 0.3854, 0.0694], ["Se", 0.6782, 0.0536, 0.9981], ["Se", 0.6791, 0.056, 0.1362], ["Hf", 0.0303, 0.8127, 0.4109], ["O", 0.2102, 0.4316, 0.665], ["Hf", 0.9035, 0.2585, 0.4355], ["O", 0.6079, 0.5333, 0.6713], ["O", 0.4537, 0.4259, 0.5897], ["B", 0.4347, 0.8323, 0.8], ["B", 0.3686, 0.2053, 0.7286], ["Hf", 0.1217, 0.5577, 0.8513], ["O", 0.8988, 0.0729, 0.473], ["O", 0.7965, 0.311, 0.3815], ["O", 0.8399, 0.6878, 0.673], ["Hf", 0.2952, 0.8588, 0.3301], ["O", 0.4667, 0.8481, 0.4983], ["O", 0.4814, 0.9882, 0.6766], ["O", 0.9415, 0.5123, 0.7266], ["O", 0.5657, 0.1858, 0.2935], ["O", 0.3313, 0.0121, 0.614], ["O", 0.6044, 0.1681, 0.8717], ["O", 0.6931, 0.607, 0.4267], ["O", 0.4729, 0.4665, 0.8655], ["Hf", 0.1664, 0.8804, 0.7642], ["O", 0.889, 0.1432, 0.8573], ["Hf", 0.5087, 0.8237, 0.6523], ["Hf", 0.6896, 0.1622, 0.6937], ["O", 0.1287, 0.0084, 0.4545], ["Hf", 0.7867, 0.2412, 0.8327], ["O", 0.6875, 0.7683, 0.656], ["O", 0.0608, 0.5128, 0.6372], ["O", 0.1902, 0.9494, 0.3627], ["O", 0.6226, 0.265, 0.6504], ["O", 0.3904, 0.2212, 0.2713], ["O", 0.6347, 0.1996, 0.7685], ["O", 0.5784, 0.6984, 0.7944], ["B", 0.4429, 0.6409, 0.7703], ["Hf", 0.6204, 0.1408, 0.3683], ["B", 0.0655, 0.6155, 0.752], ["O", 0.2946, 0.619, 0.5085], ["O", 0.3286, 0.77, 0.6055], ["O", 0.089, 0.9158, 0.6941], ["B", 0.4679, 0.5428, 0.5689], ["O", 0.3736, 0.7447, 0.3026], ["O", 0.4467, 0.676, 0.7113], ["O", 0.1327, 0.3272, 0.465], ["O", 0.2022, 0.4443, 0.869], ["O", 0.5747, 0.9056, 0.8011], ["O", 0.5731, 0.9138, 0.2398], ["Hf", 0.4334, 0.6426, 0.3475], ["Hf", 0.0048, 0.0005, 0.5172], ["O", 0.2012, 0.8058, 0.4835], ["Hf", 0.7076, 0.7084, 0.4952], ["O", 0.1861, 0.1704, 0.8641], ["O", 0.3885, 0.0899, 0.4982], ["O", 0.3944, 0.2375, 0.7847], ["B", 0.6482, 0.8361, 0.7977], ["O", 0.8875, 0.8643, 0.3848], ["O", 0.3826, 0.6864, 0.4221], ["B", 0.5177, 0.1625, 0.5236], ["O", 0.0687, 0.9922, 0.7985], ["O", 0.1105, 0.3606, 0.5615], ["B", 0.7124, 0.6659, 0.6681], ["O", 0.9563, 0.6042, 0.4426], ["B", 0.136, 0.2902, 0.5204], ["O", 0.3571, 0.9917, 0.2654], ["O", 0.262, 0.4643, 0.3422], ["O", 0.5796, 0.2946, 0.5339], ["O", 0.8617, 0.2075, 0.7582], ["O", 0.7364, 0.5862, 0.5498], ["O", 0.8769, 0.2748, 0.6597], ["Hf", 0.3436, 0.9059, 0.5435], ["O", 0.144, 0.7266, 0.7109], ["Hf", 0.0399, 0.3851, 0.7107], ["O", 0.9965, 0.4944, 0.2862], ["O", 0.0507, 0.7433, 0.5857], ["Hf", 0.4005, 0.4748, 0.6793], ["Hf", 0.1489, 0.6129, 0.4509], ["Hf", 0.2658, 0.3501, 0.8237], ["O", 0.8346, 0.2907, 0.5046], ["O", 0.9699, 0.167, 0.3731], ["O", 0.7044, 0.0816, 0.4314], ["Hf", 0.6937, 0.9966, 0.5133], ["B", 0.4011, 0.7204, 0.4782], ["Hf", 0.9277, 0.6241, 0.5284], ["O", 0.5187, 0.2383, 0.3982], ["O", 0.066, 0.6944, 0.8012], ["O", 0.368, 0.6952, 0.8028], ["B", 0.1699, 0.0593, 0.8383], ["O", 0.1466, 0.7041, 0.3755], ["Hf", 0.4661, 0.1121, 0.8151], ["O", 0.8429, 0.4748, 0.5972], ["Hf", 0.9456, 0.081, 0.7772], ["O", 0.6434, 0.7813, 0.3454], ["O", 0.5591, 0.0738, 0.5407], ["Hf", 0.3178, 0.0899, 0.4186], ["O", 0.5154, 0.6026, 0.5197], ["O", 0.8035, 0.8854, 0.5457], ["Hf", 0.9807, 0.6431, 0.6559], ["O", 0.0524, 0.5362, 0.5291], ["O", 0.8382, 0.1226, 0.5769], ["O", 0.3061, 0.2476, 0.3827], ["O", 0.9263, 0.6928, 0.3426], ["O", 0.0056, 0.9751, 0.6103], ["O", 0.1141, 0.2761, 0.7664], ["O", 0.043, 0.4441, 0.4036], ["O", 0.2537, 0.0046, 0.8409], ["Hf", 0.1659, 0.3004, 0.384], ["Hf", 0.5114, 0.3447, 0.3323], ["Hf", 0.9183, 0.5106, 0.3552], ["O", 0.3553, 0.2814, 0.6908], ["O", 0.7013, 0.0358, 0.3281], ["Hf", 0.8125, 0.9644, 0.6253], ["Hf", 0.7328, 0.6599, 0.3509], ["B", 0.4326, 0.1282, 0.2727], ["O", 0.5229, 0.5266, 0.328], ["O", 0.4215, 0.6044, 0.608], ["O", 0.6728, 0.8471, 0.4547], ["O", 0.3533, 0.0743, 0.7162], ["Hf", 0.9193, 0.34, 0.578], ["O", 0.3713, 0.9071, 0.7928], ["O", 0.9238, 0.4186, 0.8563], ["B", 0.3875, 0.0266, 0.6634], ["Hf", 0.7822, 0.96, 0.3883], ["O", 0.6932, 0.9873, 0.6846], ["B", 0.0293, 0.9748, 0.6667], ["O", 0.7156, 0.4689, 0.3306], ["O", 0.1321, 0.5373, 0.7676], ["O", 0.9583, 0.0296, 0.696], ["O", 0.7828, 0.9102, 0.7956], ["O", 0.424, 0.9824, 0.3857], ["O", 0.9288, 0.7919, 0.4903], ["O", 0.3829, 0.4937, 0.7669], ["O", 0.2011, 0.7169, 0.8993], ["Hf", 0.6315, 0.4092, 0.6008], ["Hf", 0.2225, 0.5649, 0.5906], ["O", 0.1527, 0.1872, 0.5345], ["O", 0.6135, 0.8914, 0.5854], ["H", 0.0783, 0.4912, 0.2809], ["H", 0.6644, 0.9894, 0.2916], ["H", 0.5412, 0.9748, 0.2293], ["H", 0.4936, 0.8395, 0.2586], ["H", 0.9311, 0.1531, 0.8933], ["H", 0.2008, 0.8003, 0.8944], ["H", 0.5322, 0.5504, 0.8452], ["H", 0.4808, 0.4879, 0.9049]]}, "definitions": "The barrier for holes is the channel's valence edge less the insulator's, and that for electrons is the insulator's conduction edge less the channel's. By our own rule, the glass's valence edge passes over one filled level for every 20 anions, which in oxides usually puts it 0.2 to 0.7 eV under the highest, and with nitrogen can put it further. Its conduction edge passes over up to as many empty levels that are spread over fewer than ten atoms.", "run_times": ["r²SCAN and HSE06 on the channel in our DFT code, 2 runs (3 to 12 atoms): 24 to 45 s each on 16 vCPUs (AMD EPYC, Intel Xeon).", "melt, quench and vibrations of the glass with PET-MAD, 6 runs (114 atoms): 2,538 to 2,713 s each on 4 vCPUs (AMD EPYC).", "r²SCAN relaxation of the glass in our DFT code, 6 runs (114 atoms): 170 to 969 s each on 16 vCPUs (AMD EPYC, Intel Xeon).", "levels of the glass in our DFT code, once with HSE06 and twice with dielectric-dependent PBE0, 6 runs (114 atoms): 505 to 909 s each on 16 vCPUs (AMD EPYC, Intel Xeon).", "melt and quench of the film with PET-MAD, 16 runs (143 atoms): 2,099 to 2,759 s each on 4 vCPUs (AMD EPYC).", "relaxation of the sheet on the film with PET-MAD and D3, 16 runs (179 atoms): 391 to 828 s each on 4 vCPUs (AMD EPYC, Intel Xeon).", "r²SCAN+rVV10 relaxation of the stack in our DFT code, 16 runs (179 atoms): 109 to 521 s each on 16 vCPUs (AMD EPYC, Intel Xeon)."]}